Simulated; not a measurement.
{"film": "amorphous silicon oxycarbide with 9% C and no H", "gas": "HBr", "bond": "Si–O", "reaction": "Si–O + HBr → Si–Br + H–O", "method": "Plane-wave PAW DFT in VASP 6.6.1, at Γ, in fixed periodic cells with one molecule and no spin. The learned potential PET-MAD, with D3(BJ), proposed paths from each bond's roomiest sides, chose the bonds that DFT repeats, and chose the optimiser's steps. r²SCAN+rVV10 converged every minimum and saddle on its own forces at 400 eV, and relaxed down both sides of each saddle. Vibrations, and the energies that an outcome or a doubt quotes, are also at those settings. The other energies are single points at those structures, at 600 eV and with harder PAW datasets for most non-metals, in r²SCAN+rVV10, r²SCAN, rev-vdW-DF2 and PBE0-D3(BJ), of which the last three may prefer other structures. The top and the products were also tried as a triplet and with opposed spins, in r²SCAN+rVV10.", "cells": "The film is modelled by 5 periodic cells, with no surface, which were chosen from 12 for a low energy and a wide gap. Each was built from chosen groups, with no dangling bond, by Wooten, Winer and Weaire's bond switching on our own rough springs, at a chosen 2.3 g/cm³, so its chemistry is assumed, and a deposited film has more defects. The learned potential PET-MAD-S 1.6 then relaxed each, with or without a brief anneal, and kept whichever of 50 or more local disturbances lowered it, and r²SCAN+rVV10 relaxed it to zero stress. This record uses 3 of them, with their atoms relaxed again in VASP.", "atoms_in_a_cell": {"Si": 42, "C": 10, "O": 64}, "check_against_measurements": "These reactions missed our check against the literature, which is thin, and covers only H₂O and H₂ at Si–O, Ge–O, Si–Si and Si–N. With zero-point energies, r²SCAN+rVV10's lowest energies of reaction were 0.5 to 1.6 eV under four measured enthalpies, in silica, a sodium silicate and amorphous silicon, with one sign right. That mean error of 1.1 eV, or 530% of their size, misses both our first mark of 35% and the looser 0.3 eV that replaced it. Looking afterwards, we found each measured value between our lowest and typical ones, so these quickly made cells' most strained bonds are probably weaker than those that such measurements see. Only two of three measured orders were right, as H₂ came out harder to free from silicon than from its nitride. Two barriers met their mark of 25% on average, which says little: H₂'s release from silicon was 36% too high, and SiO₂'s typical barrier for H₂O matched a value that a model only extrapolates from the growth of cracks.", "known_errors": "In 14 such reactions of small molecules, all four functionals put the top too low against CCSD(T), by 0.16 to 0.23 eV on average (12 to 18%). So their agreement doesn't bound the error, and a rate may be 10³ to 10⁴ times too high at 25 °C, though tunnelling would raise the true one. Their energies of reaction were 0.03 to 0.05 eV off (4 to 8%). At 26 bonds in films, none of them a sulphide or selenide, our second DFT code agreed in r²SCAN+rVV10 to about 0.01 eV (1 to 2%). So did a 2×2×2 mesh, but for In₂O₃ and silicon's Si–Si, where it was 0.05 to 0.08 eV higher (3 to 13%). The search can miss the molecule's lowest pose near a bond, which leaves a barrier too low. The rest is by the learned potential. In a cell twice as wide, tops moved by 0.05 eV on average (3%) and products by 0.08 eV (13%), mostly down. The choice of random bonds leaves a typical value unsure by about 0.2 eV (11% of a top, and 27% of an energy of reaction), and a lowest value depends on these cells' few most strained bonds. In eight cases of silicon's compounds with no metal, a search with twice the effort moved no lowest or median top or energy of reaction by over 0.07 eV (7% of their mean size).", "definitions": "The molecule H–Y splits across one of the film's bonds M–X, to give M–Y and X–H. Here M is Si, X is O, and Y is the molecule's Br. Energies over the free gas include the strain of making room in a cell of fixed volume, which a surface would spare, and which can outweigh the bonds' own energies in a dense film or for a large molecule. The molecule reacts alone, inside the film. A second molecule, a surface, a charge or a radical can lower the barrier greatly. Other reactions, as where H goes to an atom that isn't bonded to M, weren't searched, and may be easier or end lower. These products too may lie lower once they have moved further apart. The top is the path's highest saddle, and the barrier counts from the lowest minimum found before it, which is usually the intact molecule near the bond or bound to M. Its way through the film to that minimum isn't included, and may be the slower step. The potential also proposed other forms of the molecule and of the products near the path's two ends, and the ways between those and the path weren't followed. The energy of reaction is that of the products' lowest form found. Where the film relaxed lower once the gas was taken away, energies count from that. Rates are for one bond, by harmonic transition-state theory, with no tunnelling or back reaction. Only the molecule, M, X and X's own H vibrate, none more softly than 60 cm⁻¹. A prefactor goes with the barrier as given, and so holds the zero-point term. The rate at 1 bar is the rate once there times the chance that a molecule is there, in equilibrium with an ideal gas, and free energies have each gas at 1 bar. The film needn't last at these temperatures.", "search": "The cells have 384 such bonds. The potential searched 24 at random, and 24 more whose tops or products were their cell's lowest in a quicker look at the rest. At the random ones it found a saddle at 16, products that didn't last at 5 and other bonds reacting too or instead at 3. Those counts aren't DFT's.", "summary_eV": {"the lowest top over the free gas": {"r²SCAN+rVV10": -0.02, "r²SCAN": 0.26, "rev-vdW-DF2": -0.01, "PBE0-D3(BJ)": -0.04}, "the barrier at the bond with the lowest top": {"r²SCAN+rVV10": 0.52, "r²SCAN": 0.51, "rev-vdW-DF2": 0.49, "PBE0-D3(BJ)": 0.52}, "the lowest energy of reaction": {"r²SCAN+rVV10": -1.04, "r²SCAN": -0.78, "rev-vdW-DF2": -0.72, "PBE0-D3(BJ)": -1.24}, "a typical top over the free gas": {"r²SCAN+rVV10": 1.87, "r²SCAN": 2.23, "rev-vdW-DF2": 1.9, "PBE0-D3(BJ)": 1.76, "note": "It's over 3 bonds. M and X stay bonded at 2 of them."}, "a typical barrier": {"r²SCAN+rVV10": 2.31, "r²SCAN": 2.36, "rev-vdW-DF2": 2.31, "PBE0-D3(BJ)": 2.25, "note": "It's over 3 bonds. M and X stay bonded at 2 of them."}, "a typical energy of reaction": {"r²SCAN+rVV10": 1.32, "r²SCAN": 1.67, "rev-vdW-DF2": 1.44, "PBE0-D3(BJ)": 1.12, "note": "It's over 3 bonds. M and X stay bonded at 2 of them."}}, "methods_agree_on": {"the sign of the lowest energy of reaction": true, "the sign of a typical energy of reaction": true, "the order of the bonds' tops": false, "the order of their energies of reaction": false}, "bonds": [{"cell": 1, "atoms_M_and_X": [1, 71], "chosen_for": "a low top", "outcome": "The path has one saddle. The barrier counts from another minimum of the molecule's, which lies 0.13 eV under the path's start.", "over_the_free_gas_and_the_bare_film_eV": {"before the top": {"r²SCAN+rVV10": -0.51, "r²SCAN": -0.2, "rev-vdW-DF2": -0.5, "PBE0-D3(BJ)": -0.54}, "top": {"r²SCAN+rVV10": 0.11, "r²SCAN": 0.44, "rev-vdW-DF2": 0.18, "PBE0-D3(BJ)": 0.1}, "products": {"r²SCAN+rVV10": -0.94, "r²SCAN": -0.63, "rev-vdW-DF2": -0.64, "PBE0-D3(BJ)": -1.12}}, "barrier_eV": {"r²SCAN+rVV10": 0.62, "r²SCAN": 0.63, "rev-vdW-DF2": 0.68, "PBE0-D3(BJ)": 0.65}, "r²SCAN+rVV10": {"zero-point_energies_to_add_eV": {"before the top": 0.04, "top": 0.05, "products": 0.15}, "top's_imaginary_wavenumber_with_the_rest_of_the_film_held_per_cm": 45, "bare_film": {"M's_neighbours_Å": "O 1.64, O 1.64, O 1.68, C 1.89", "X's_neighbours_Å": "Si 1.68, Si 1.70", "angles_at_X_from_M_degrees": [125], "distances_Å": {"M–X": 1.68}, "Bader_charges": {"M": 3.14, "X": -1.61}, "gap_at_Γ_eV": {"r²SCAN+rVV10": 5.45, "PBE0-D3(BJ)": 7.16}}, "before the top": {"distances_Å": {"M–X": 1.68, "M–Y": 4.96, "Y–H": 1.43, "X–H": 3.77}, "Bader_charges": {"M": 3.14, "X": -1.62, "Y": -0.17, "H": 0.19}, "Y's_neighbours_Å": "H 1.43", "gap_at_Γ_eV": {"r²SCAN+rVV10": 5.2, "PBE0-D3(BJ)": 6.85}}, "top": {"distances_Å": {"M–X": 1.88, "M–Y": 2.99, "Y–H": 1.84, "X–H": 1.08}, "Bader_charges": {"M": 3.06, "X": -1.54, "Y": -0.61, "H": 0.58}, "gap_at_Γ_eV": {"r²SCAN+rVV10": 4.06, "PBE0-D3(BJ)": 5.59}}, "products": {"distances_Å": {"M–X": 3.58, "M–Y": 2.24, "Y–H": 2.22, "X–H": 0.97}, "Bader_charges": {"M": 2.96, "X": -1.47, "Y": -0.65, "H": 0.64}, "Y's_neighbours_Å": "Si 2.24", "gap_at_Γ_eV": {"r²SCAN+rVV10": 5.31, "PBE0-D3(BJ)": 7.01}}, "atoms_about_M_at_the_top_Å": "Si(M) 0.00 0.00 0.00; O -1.51 -0.28 -0.53; O 0.32 -1.25 0.99; O(X) 1.70 0.42 -0.68; C -0.27 1.59 1.00; H(H) 1.67 -0.18 -1.58; Si -0.58 -1.75 2.25; O 2.39 0.61 1.68; Br(Y) 0.73 -1.46 -2.50; Si 3.18 0.53 0.26; O 4.13 -0.71 -0.17", "rates": {"25 °C": {"log10_prefactor_per_s": 11.4, "log10_rate_once_there_per_s": 0.9, "log10_rate_at_1_bar_per_s": 0.9, "its_range_over_the_methods": [-3.3, 0.9], "free_energy_of_reaction_eV": -0.35}, "400 °C": {"log10_prefactor_per_s": 11.4, "log10_rate_once_there_per_s": 6.8, "log10_rate_at_1_bar_per_s": 3.8, "its_range_over_the_methods": [1.3, 3.8], "free_energy_of_reaction_eV": 0.22}, "900 °C": {"log10_prefactor_per_s": 11.4, "log10_rate_once_there_per_s": 8.7, "log10_rate_at_1_bar_per_s": 4.4, "its_range_over_the_methods": [3.0, 4.5], "free_energy_of_reaction_eV": 0.94}}}}, {"cell": 1, "atoms_M_and_X": [25, 83], "chosen_for": "being typical", "outcome": "The path has one saddle. The barrier counts from another minimum of the molecule's, which lies 0.02 eV under the path's start. M and X stay bonded in the products.", "over_the_free_gas_and_the_bare_film_eV": {"before the top": {"r²SCAN+rVV10": -0.4, "r²SCAN": -0.06, "rev-vdW-DF2": -0.37, "PBE0-D3(BJ)": -0.44}, "top": {"r²SCAN+rVV10": 1.9, "r²SCAN": 2.27, "rev-vdW-DF2": 1.9, "PBE0-D3(BJ)": 1.87}, "products": {"r²SCAN+rVV10": 1.3, "r²SCAN": 1.67, "rev-vdW-DF2": 1.31, "PBE0-D3(BJ)": 1.21}}, "barrier_eV": {"r²SCAN+rVV10": 2.3, "r²SCAN": 2.33, "rev-vdW-DF2": 2.27, "PBE0-D3(BJ)": 2.31}, "r²SCAN+rVV10": {"zero-point_energies_to_add_eV": {"before the top": 0.04, "top": 0.1, "products": 0.15}, "top's_imaginary_wavenumber_with_the_rest_of_the_film_held_per_cm": 240, "bare_film": {"M's_neighbours_Å": "O 1.61, O 1.63, O 1.64, O 1.65", "X's_neighbours_Å": "Si 1.63, Si 1.63", "angles_at_X_from_M_degrees": [134], "distances_Å": {"M–X": 1.63}, "Bader_charges": {"M": 3.26, "X": -1.63}, "gap_at_Γ_eV": {"r²SCAN+rVV10": 5.45, "PBE0-D3(BJ)": 7.16}}, "before the top": {"distances_Å": {"M–X": 1.63, "M–Y": 5.59, "Y–H": 1.43, "X–H": 6.56}, "Bader_charges": {"M": 3.26, "X": -1.63, "Y": -0.16, "H": 0.19}, "Y's_neighbours_Å": "H 1.43", "gap_at_Γ_eV": {"r²SCAN+rVV10": 5.21, "PBE0-D3(BJ)": 6.87}}, "top": {"distances_Å": {"M–X": 1.83, "M–Y": 2.8, "Y–H": 2.09, "X–H": 1.02}, "Bader_charges": {"M": 3.17, "X": -1.55, "Y": -0.63, "H": 0.64}, "gap_at_Γ_eV": {"r²SCAN+rVV10": 4.22, "PBE0-D3(BJ)": 5.83}}, "products": {"distances_Å": {"M–X": 2.07, "M–Y": 2.28, "Y–H": 2.93, "X–H": 0.98}, "Bader_charges": {"M": 3.14, "X": -1.53, "Y": -0.67, "H": 0.68}, "Y's_neighbours_Å": "Si 2.28", "gap_at_Γ_eV": {"r²SCAN+rVV10": 4.82, "PBE0-D3(BJ)": 6.51}}, "atoms_about_M_at_the_top_Å": "Si(M) 0.00 0.00 0.00; O -1.41 -0.12 -0.77; O 0.35 1.59 0.10; O 0.89 -0.99 -0.99; O(X) 0.94 -0.43 1.51; H(H) 0.29 -1.11 1.91; Br(Y) -1.76 -0.75 2.04; Si -2.38 -1.32 -1.22; Si 1.39 0.55 2.86; O 3.22 -1.26 -0.01; O 0.09 1.19 3.58; C 2.09 2.23 2.29; O 1.92 -2.89 2.45; C 1.99 -0.62 4.16; O -0.98 -3.43 3.28", "rates": {"25 °C": {"log10_prefactor_per_s": 10.9, "log10_rate_once_there_per_s": -27.9, "log10_rate_at_1_bar_per_s": -28.9, "its_range_over_the_methods": [-35.0, -28.4], "free_energy_of_reaction_eV": 1.91}, "400 °C": {"log10_prefactor_per_s": 11.3, "log10_rate_once_there_per_s": -5.9, "log10_rate_at_1_bar_per_s": -10.0, "its_range_over_the_methods": [-12.7, -9.7], "free_energy_of_reaction_eV": 2.5}, "900 °C": {"log10_prefactor_per_s": 11.4, "log10_rate_once_there_per_s": 1.6, "log10_rate_at_1_bar_per_s": -3.5, "its_range_over_the_methods": [-5.1, -3.3], "free_energy_of_reaction_eV": 3.25}}}}, {"cell": 1, "atoms_M_and_X": [39, 77], "chosen_for": "being typical", "outcome": "The path has one saddle. With the rest of the film held, the reacting atoms have no unstable vibration at the top, so their softest stands in for it, and any rate is rougher. M and X stay bonded in the products.", "over_the_free_gas_and_the_bare_film_eV": {"before the top": {"r²SCAN+rVV10": -0.4, "r²SCAN": -0.06, "rev-vdW-DF2": -0.37, "PBE0-D3(BJ)": -0.44}, "top": {"r²SCAN+rVV10": 1.7, "r²SCAN": 2.08, "rev-vdW-DF2": 1.72, "PBE0-D3(BJ)": 1.63}, "products": {"r²SCAN+rVV10": 1.57, "r²SCAN": 1.95, "rev-vdW-DF2": 1.6, "PBE0-D3(BJ)": 1.45}}, "barrier_eV": {"r²SCAN+rVV10": 2.1, "r²SCAN": 2.14, "rev-vdW-DF2": 2.08, "PBE0-D3(BJ)": 2.07}, "r²SCAN+rVV10": {"zero-point_energies_to_add_eV": {"before the top": 0.04, "top": 0.11, "products": 0.16}, "bare_film": {"M's_neighbours_Å": "O 1.62, O 1.63, O 1.66, C 1.88", "X's_neighbours_Å": "Si 1.64, Si 1.66", "angles_at_X_from_M_degrees": [129], "distances_Å": {"M–X": 1.66}, "Bader_charges": {"M": 3.14, "X": -1.63}, "gap_at_Γ_eV": {"r²SCAN+rVV10": 5.45, "PBE0-D3(BJ)": 7.16}}, "before the top": {"distances_Å": {"M–X": 1.65, "M–Y": 4.6, "Y–H": 1.43, "X–H": 3.34}, "Bader_charges": {"M": 3.14, "X": -1.64, "Y": -0.16, "H": 0.19}, "Y's_neighbours_Å": "H 1.43", "gap_at_Γ_eV": {"r²SCAN+rVV10": 5.2, "PBE0-D3(BJ)": 6.87}}, "top": {"distances_Å": {"M–X": 1.88, "M–Y": 2.64, "Y–H": 1.96, "X–H": 1.01}, "Bader_charges": {"M": 3.0, "X": -1.55, "Y": -0.6, "H": 0.64}, "gap_at_Γ_eV": {"r²SCAN+rVV10": 4.63, "PBE0-D3(BJ)": 6.26}}, "products": {"distances_Å": {"M–X": 1.87, "M–Y": 2.36, "Y–H": 2.91, "X–H": 1.01}, "Bader_charges": {"M": 3.03, "X": -1.57, "Y": -0.67, "H": 0.67}, "Y's_neighbours_Å": "Si 2.36", "gap_at_Γ_eV": {"r²SCAN+rVV10": 4.7, "PBE0-D3(BJ)": 6.36}}, "atoms_about_M_at_the_top_Å": "Si(M) 0.00 0.00 0.00; O -0.02 -0.28 -1.60; O -1.59 -0.21 0.29; O(X) 1.64 0.92 -0.15; C 0.68 -1.44 1.09; H(H) 1.45 1.71 0.45; Br(Y) -0.31 2.57 0.51; Si 2.73 1.31 -1.34; O 2.29 0.42 -2.60; O 3.08 0.04 1.73; O -1.70 1.72 2.84; O 4.11 1.05 -0.58; O 2.73 2.86 -1.74", "rates": {"25 °C": {"log10_prefactor_per_s": 10.6, "log10_rate_once_there_per_s": -24.9, "log10_rate_at_1_bar_per_s": -25.9, "its_range_over_the_methods": [-32.2, -24.8], "free_energy_of_reaction_eV": 2.19}, "400 °C": {"log10_prefactor_per_s": 11.1, "log10_rate_once_there_per_s": -4.7, "log10_rate_at_1_bar_per_s": -8.8, "its_range_over_the_methods": [-11.6, -8.2], "free_energy_of_reaction_eV": 2.79}, "900 °C": {"log10_prefactor_per_s": 11.2, "log10_rate_once_there_per_s": 2.2, "log10_rate_at_1_bar_per_s": -2.9, "its_range_over_the_methods": [-4.5, -2.6], "free_energy_of_reaction_eV": 3.57}}}}, {"cell": 3, "atoms_M_and_X": [2, 70], "chosen_for": "low products", "outcome": "The path has one saddle.", "over_the_free_gas_and_the_bare_film_eV": {"before the top": {"r²SCAN+rVV10": -0.54, "r²SCAN": -0.26, "rev-vdW-DF2": -0.5, "PBE0-D3(BJ)": -0.56}, "top": {"r²SCAN+rVV10": 0.27, "r²SCAN": 0.53, "rev-vdW-DF2": 0.32, "PBE0-D3(BJ)": 0.24}, "products": {"r²SCAN+rVV10": -1.04, "r²SCAN": -0.78, "rev-vdW-DF2": -0.72, "PBE0-D3(BJ)": -1.24}}, "barrier_eV": {"r²SCAN+rVV10": 0.81, "r²SCAN": 0.79, "rev-vdW-DF2": 0.82, "PBE0-D3(BJ)": 0.8}, "r²SCAN+rVV10": {"zero-point_energies_to_add_eV": {"before the top": 0.05, "top": 0.02, "products": 0.14}, "top's_imaginary_wavenumber_with_the_rest_of_the_film_held_per_cm": 109, "bare_film": {"M's_neighbours_Å": "O 1.62, O 1.64, O 1.67, O 1.67", "X's_neighbours_Å": "Si 1.67, Si 1.67", "angles_at_X_from_M_degrees": [133], "distances_Å": {"M–X": 1.67}, "Bader_charges": {"M": 3.26, "X": -1.61}, "gap_at_Γ_eV": {"r²SCAN+rVV10": 5.06, "PBE0-D3(BJ)": 6.71}}, "before the top": {"distances_Å": {"M–X": 1.66, "M–Y": 5.82, "Y–H": 1.46, "X–H": 4.92}, "Bader_charges": {"M": 3.26, "X": -1.61, "Y": -0.3, "H": 0.28}, "Y's_neighbours_Å": "H 1.46", "gap_at_Γ_eV": {"r²SCAN+rVV10": 4.76, "PBE0-D3(BJ)": 6.36}}, "top": {"distances_Å": {"M–X": 1.84, "M–Y": 2.92, "Y–H": 1.75, "X–H": 1.14}, "Bader_charges": {"M": 3.18, "X": -1.53, "Y": -0.57, "H": 0.54}, "gap_at_Γ_eV": {"r²SCAN+rVV10": 4.15, "PBE0-D3(BJ)": 5.72}}, "products": {"distances_Å": {"M–X": 3.08, "M–Y": 2.22, "Y–H": 2.62, "X–H": 0.96}, "Bader_charges": {"M": 3.13, "X": -1.44, "Y": -0.67, "H": 0.64}, "Y's_neighbours_Å": "Si 2.22", "gap_at_Γ_eV": {"r²SCAN+rVV10": 5.12, "PBE0-D3(BJ)": 6.84}}, "atoms_about_M_at_the_top_Å": "Si(M) 0.00 0.00 0.00; O 0.09 -1.29 1.00; O -1.40 0.00 -0.84; O -0.06 1.28 1.06; O(X) 1.21 -0.78 -1.14; H(H) 1.48 0.17 -1.72; Br(Y) 1.39 1.91 -1.72; Si -2.49 1.17 -1.14; Si 2.46 -1.93 -0.92; O 2.82 -1.69 0.61; O 2.08 -3.47 -1.10; O 3.68 -1.56 -1.93", "rates": {"25 °C": {"log10_prefactor_per_s": 12.6, "log10_rate_once_there_per_s": -1.0, "log10_rate_at_1_bar_per_s": -1.0, "its_range_over_the_methods": [-4.2, -0.9], "free_energy_of_reaction_eV": -0.47}, "400 °C": {"log10_prefactor_per_s": 12.4, "log10_rate_once_there_per_s": 6.4, "log10_rate_at_1_bar_per_s": 2.9, "its_range_over_the_methods": [1.0, 3.1], "free_energy_of_reaction_eV": 0.07}, "900 °C": {"log10_prefactor_per_s": 12.4, "log10_rate_once_there_per_s": 8.9, "log10_rate_at_1_bar_per_s": 4.0, "its_range_over_the_methods": [2.9, 4.1], "free_energy_of_reaction_eV": 0.75}}}}, {"cell": 3, "atoms_M_and_X": [24, 88], "chosen_for": "a low top", "outcome": "The path has 2 saddles.", "over_the_free_gas_and_the_bare_film_eV": {"before the top": {"r²SCAN+rVV10": -0.54, "r²SCAN": -0.25, "rev-vdW-DF2": -0.5, "PBE0-D3(BJ)": -0.56}, "top": {"r²SCAN+rVV10": -0.02, "r²SCAN": 0.26, "rev-vdW-DF2": -0.01, "PBE0-D3(BJ)": -0.04}, "products": {"r²SCAN+rVV10": -0.29, "r²SCAN": 0.0, "rev-vdW-DF2": -0.26, "PBE0-D3(BJ)": -0.36}}, "barrier_eV": {"r²SCAN+rVV10": 0.52, "r²SCAN": 0.51, "rev-vdW-DF2": 0.49, "PBE0-D3(BJ)": 0.52}, "r²SCAN+rVV10": {"zero-point_energies_to_add_eV": {"before the top": 0.04, "top": 0.02, "products": 0.14}, "top's_imaginary_wavenumber_with_the_rest_of_the_film_held_per_cm": 144, "each_step's_start,_saddle_and_end_over_the_path's_start,_at_the_search's_settings,_eV": [[0.0, 0.5, 0.19], [0.19, 0.29, 0.25]], "bare_film": {"M's_neighbours_Å": "O 1.63, O 1.65, O 1.65, C 1.89", "X's_neighbours_Å": "Si 1.65, Si 1.69", "angles_at_X_from_M_degrees": [92], "distances_Å": {"M–X": 1.65}, "Bader_charges": {"M": 3.14, "X": -1.6}, "gap_at_Γ_eV": {"r²SCAN+rVV10": 5.06, "PBE0-D3(BJ)": 6.71}}, "before the top": {"distances_Å": {"M–X": 1.67, "M–Y": 4.28, "Y–H": 1.47, "X–H": 1.63}, "Bader_charges": {"M": 3.13, "X": -1.58, "Y": -0.31, "H": 0.29}, "Y's_neighbours_Å": "H 1.47", "gap_at_Γ_eV": {"r²SCAN+rVV10": 4.75, "PBE0-D3(BJ)": 6.35}}, "top": {"distances_Å": {"M–X": 1.73, "M–Y": 2.93, "Y–H": 1.84, "X–H": 1.11}, "Bader_charges": {"M": 3.11, "X": -1.56, "Y": -0.62, "H": 0.59}, "gap_at_Γ_eV": {"r²SCAN+rVV10": 3.89, "PBE0-D3(BJ)": 5.44}}, "products": {"distances_Å": {"M–X": 2.71, "M–Y": 2.24, "Y–H": 2.76, "X–H": 0.96}, "Bader_charges": {"M": 2.97, "X": -1.46, "Y": -0.65, "H": 0.66}, "Y's_neighbours_Å": "Si 2.24", "gap_at_Γ_eV": {"r²SCAN+rVV10": 4.63, "PBE0-D3(BJ)": 6.31}}, "atoms_about_M_at_the_top_Å": "Si(M) 0.00 0.00 0.00; O 0.63 1.32 0.71; O -1.61 -0.31 0.04; O(X) 0.50 -1.66 -0.07; C 0.48 0.08 -1.87; H(H) 0.33 -2.01 0.96; Si 0.30 -1.78 -1.80; Si -2.48 -0.67 -1.31; Br(Y) 0.13 -1.27 2.63; O 2.86 0.39 -0.56; O 1.70 -2.54 -2.13", "rates": {"25 °C": {"log10_prefactor_per_s": 12.7, "log10_rate_once_there_per_s": 3.9, "log10_rate_at_1_bar_per_s": 3.9, "its_range_over_the_methods": [0.4, 4.3], "free_energy_of_reaction_eV": 0.29}, "400 °C": {"log10_prefactor_per_s": 12.5, "log10_rate_once_there_per_s": 8.6, "log10_rate_at_1_bar_per_s": 5.2, "its_range_over_the_methods": [3.1, 5.4], "free_energy_of_reaction_eV": 0.85}, "900 °C": {"log10_prefactor_per_s": 12.5, "log10_rate_once_there_per_s": 10.3, "log10_rate_at_1_bar_per_s": 5.4, "its_range_over_the_methods": [4.2, 5.5], "free_energy_of_reaction_eV": 1.55}}}}, {"cell": 3, "atoms_M_and_X": [34, 87], "chosen_for": "being typical", "outcome": "The path has one saddle. The barrier counts from another minimum of the molecule's, which lies 0.11 eV under the path's start.", "over_the_free_gas_and_the_bare_film_eV": {"before the top": {"r²SCAN+rVV10": -0.54, "r²SCAN": -0.25, "rev-vdW-DF2": -0.49, "PBE0-D3(BJ)": -0.56}, "top": {"r²SCAN+rVV10": 2.0, "r²SCAN": 2.35, "rev-vdW-DF2": 2.07, "PBE0-D3(BJ)": 1.8}, "products": {"r²SCAN+rVV10": 1.08, "r²SCAN": 1.39, "rev-vdW-DF2": 1.42, "PBE0-D3(BJ)": 0.69}}, "barrier_eV": {"r²SCAN+rVV10": 2.53, "r²SCAN": 2.6, "rev-vdW-DF2": 2.56, "PBE0-D3(BJ)": 2.36}, "r²SCAN+rVV10": {"zero-point_energies_to_add_eV": {"before the top": 0.05, "top": 0.12, "products": 0.16}, "top's_imaginary_wavenumber_with_the_rest_of_the_film_held_per_cm": 67, "bare_film": {"M's_neighbours_Å": "O 1.62, O 1.63, O 1.67, C 1.98", "X's_neighbours_Å": "Si 1.67, Si 1.69", "angles_at_X_from_M_degrees": [131], "distances_Å": {"M–X": 1.67}, "Bader_charges": {"M": 3.09, "X": -1.62}, "gap_at_Γ_eV": {"r²SCAN+rVV10": 5.06, "PBE0-D3(BJ)": 6.71}}, "before the top": {"distances_Å": {"M–X": 1.67, "M–Y": 5.81, "Y–H": 1.47, "X–H": 5.58}, "Bader_charges": {"M": 3.09, "X": -1.62, "Y": -0.3, "H": 0.28}, "Y's_neighbours_Å": "H 1.47", "gap_at_Γ_eV": {"r²SCAN+rVV10": 4.75, "PBE0-D3(BJ)": 6.36}}, "top": {"distances_Å": {"M–X": 1.95, "M–Y": 2.77, "Y–H": 2.02, "X–H": 1.0}, "Bader_charges": {"M": 2.94, "X": -1.53, "Y": -0.59, "H": 0.65}, "gap_at_Γ_eV": {"r²SCAN+rVV10": 3.86, "PBE0-D3(BJ)": 5.48}}, "products": {"distances_Å": {"M–X": 4.2, "M–Y": 2.19, "Y–H": 2.09, "X–H": 0.97}, "Bader_charges": {"M": 3.01, "X": -1.5, "Y": -0.67, "H": 0.67}, "Y's_neighbours_Å": "Si 2.19", "gap_at_Γ_eV": {"r²SCAN+rVV10": 5.04, "PBE0-D3(BJ)": 6.67}}, "atoms_about_M_at_the_top_Å": "Si(M) 0.00 0.00 0.00; O 0.12 0.80 -1.41; O 0.26 -1.55 -0.46; O(X) -1.89 -0.49 0.09; C 1.57 0.61 0.99; H(H) -2.37 0.33 0.42; Br(Y) -1.48 1.71 1.60; O 0.61 -1.29 2.38; Si 1.50 1.02 -2.29; Si -2.69 -1.95 0.51; O -1.92 2.59 -1.07; C -1.36 -2.81 1.42; O -2.77 -0.58 -2.55; O -1.75 -0.61 3.42; O 0.82 3.01 2.35; O -4.04 1.38 0.12; Si 0.45 2.25 3.76; Si -3.50 2.51 -1.01; O -3.83 -1.76 1.66; C -3.59 -2.67 -0.96; O -0.98 1.84 4.47", "rates": {"25 °C": {"log10_prefactor_per_s": 10.5, "log10_rate_once_there_per_s": -32.3, "log10_rate_at_1_bar_per_s": -32.3, "its_range_over_the_methods": [-37.1, -29.5], "free_energy_of_reaction_eV": 1.71}, "400 °C": {"log10_prefactor_per_s": 11.1, "log10_rate_once_there_per_s": -7.8, "log10_rate_at_1_bar_per_s": -11.3, "its_range_over_the_methods": [-14.0, -9.9], "free_energy_of_reaction_eV": 2.31}, "900 °C": {"log10_prefactor_per_s": 11.3, "log10_rate_once_there_per_s": 0.5, "log10_rate_at_1_bar_per_s": -4.5, "its_range_over_the_methods": [-6.0, -3.6], "free_energy_of_reaction_eV": 3.1}}}}], "run_times": ["r²SCAN+rVV10 relaxation of the film alone, in VASP, 3 runs (116 atoms): 166 to 203 s each on 16 vCPUs (Intel Xeon).", "a search for the reaction's paths with the learned potential PET-MAD and D3(BJ), 3 runs (118 atoms): 3,084 to 3,956 s each on 8 vCPUs (Intel Xeon).", "r²SCAN+rVV10 search for the saddle and its two sides, in VASP, with the learned potential PET-MAD choosing the steps, 6 runs (118 atoms): 1,445 to 3,866 s each on 16 vCPUs (AMD EPYC, Intel Xeon).", "r²SCAN+rVV10 relaxation of the products, in VASP, with the learned potential PET-MAD choosing the steps, 6 runs (118 atoms): 185 to 386 s each on 16 vCPUs (AMD EPYC, Intel Xeon).", "single points in r²SCAN+rVV10, then rev-vdW-DF2, then r²SCAN, then PBE0-D3(BJ), in VASP, 21 runs (2 to 118 atoms): 338 to 1,755 s each on 16 vCPUs (AMD EPYC, Intel Xeon).", "r²SCAN+rVV10 vibrations of the reacting atoms, by finite differences, in VASP, 24 runs (116 to 118 atoms): 709 to 2,296 s each on 16 vCPUs (AMD EPYC, Intel Xeon).", "r²SCAN+rVV10 single points with no spin, opposed spins and as a triplet, in VASP, 12 runs (118 atoms): 483 to 2,220 s each on 16 vCPUs (AMD EPYC, Intel Xeon).", "r²SCAN+rVV10 relaxation of the film once the gas is taken out, in VASP, with the learned potential PET-MAD choosing the steps, 6 runs (116 atoms): 215 to 267 s each on 16 vCPUs (AMD EPYC, Intel Xeon).", "r²SCAN+rVV10 relaxation and vibrations of the free gas, in VASP (2 atoms): 370 s on 16 vCPUs (AMD EPYC)."]}